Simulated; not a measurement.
{"formula": "PbMn(PO4)2", "space_group": "C2/m", "property": "magnetic ordering temperature, exchange couplings and magnons", "method": {"name": "r²SCAN+U (U = 1.7 eV on Mn) fit to collinear orders' energies, with a classical Monte Carlo", "program": "The DFT code and UppASD 6.0.2", "known_error": "On oxides and fluorides with a U it was mostly too low, and came within a quarter of the measured ordering temperature for 7 of 9 in our first test but only 1 of 11 in a second, where it gave 0.1 to 2 times the measured one, and it was far too high for a ferromagnetic iodide."}, "notes": ["These values belong to the calculated collinear order, which may well not be the real one, and another order would have others.", "The couplings are from the energies of collinear orders, with the relaxed crystal held. 10 runs were made, in cells of up to 24 atoms. The k-meshes have 30 to 45 points.", "They are fitted to E = −Σ J e·e over pairs of unit vectors, so a positive J favours parallel spins. There are 5 couplings, out to 9.0 Å, which take in those of longer bonds. The fit has no separate term for 3 bonds within that reach, the shortest at 7.90 Å, so their couplings are either missing or taken in by others. They have as many terms as there are energies, so nothing tests the fit.", "The model leaves out anisotropy, which can hold a collinear order against a small gain.", "The Curie–Weiss temperature is much rougher than an ordering temperature, and can have the wrong sign where couplings compete.", "A coupling's neighbours are the number of such pairs that an atom of its first site has, on average.", "With the same couplings, quantum spins S would have mean-field and Curie–Weiss temperatures (S + 1)/S times as large as these classical ones.", "With a U the couplings and magnons may still be too strong. Classical spins order too low, which can hide that in the temperature.", "The values leave out spin–orbit coupling.", "The remaining notes are on the crystal's structure and ground state.", "In our tests on oxides, the gap in r²SCAN with a U missed measured ones by 0.5 eV on average, and was about as often too wide as too narrow.", "r²SCAN+U can choose the wrong magnetic order, or give one to a crystal that really has none."], "caution": "Some of these results are doubtful; see the notes after them.", "structure": {"cell": {"a": 7.904, "b": 5.127, "c": 7.376, "beta": 93.91}, "sites": [["Pb", "2a", 0, 0, 0], ["Mn", "2c", 0, 0, 0.5], ["P", "4i", 0.3672, 0, 0.7048], ["O", "4i", 0.2324, 0, 0.547], ["O", "4i", 0.309, 0, 0.8957], ["O", "8j", 0.0186, 0.2541, 0.3143]], "relaxed_in": "r²SCAN+U (U = 1.7 eV on Mn)", "starting_structure": "a calculated one, made by putting other elements into a structure from the Materials Project or the Crystallography Open Database and relaxing it with the learned potential PET-OMat"}, "values": {"neel_temperature_K": null, "mean_field_temperature_K": 21, "curie_weiss_temperature_K": -23, "model_keeps_the_order": false, "magnon_bandwidth_meV": null, "mean_spins_with_what_they_induce_μB": {"Mn": 3.0}, "chief_couplings": [{"pair": "Mn–Mn", "distance_Å": 4.71, "neighbours": 4, "spins": "half opposed", "J_meV": -0.22}, {"pair": "Mn–Mn", "distance_Å": 5.13, "neighbours": 2, "spins": "opposed", "J_meV": -2.14}, {"pair": "Mn–Mn", "distance_Å": 7.38, "neighbours": 2, "spins": "opposed", "J_meV": -0.56}, {"pair": "Mn–Mn", "distance_Å": 8.52, "neighbours": 4, "spins": "half opposed", "J_meV": 0.1}, {"pair": "Mn–Mn", "distance_Å": 8.98, "neighbours": 4, "spins": "parallel", "J_meV": -0.02}]}, "ground_state": {"method": "r²SCAN+U", "program": "dft", "energy_above_hull_meV_per_atom": 0, "magnetic_order": "antiferromagnetic"}, "notes_on_the_results": {"notes": ["All of one atom's couplings add up to: Mn +5.32 meV. In such a sum each counts as positive where it favours this order. In the model, parallel spins lie 5.6 meV per spin above this order, with the structure held.", "Cooled in UppASD, the model ends in a spiral or canted state, 0.02 meV per spin below this order. That gain is 0.8% of the cooled state's energy. In that state the Mn–Mn pairs at 4.71 Å that are parallel in this order have a mean cosine of +0.17, and the Mn–Mn pairs at 4.71 Å that are opposed in this order have a mean cosine of −0.34.", "In a classical Monte Carlo (UppASD) the cooled state orders at 8.2 K, against 21 K in mean field. Since that state isn't the collinear order that was calculated, only the mean-field figure, which is nearly the same for both, is given as a value. In one direction the order has next to no stiffness, so the Monte Carlo's figure depends much on the shape of the sample that was simulated, and isn't given as a value."]}, "run_times": {"this_property": ["r²SCAN+U single point, 4 runs (24 atoms, spin-polarised): from 5 s (45 k-points) to 19 s (36 k-points) on 16 vCPUs, summing to 44 s.", "r²SCAN+U single point, 6 runs (24 atoms, spin-polarised): from 25 s to 39 s (both of those: 32 k-points) on 4 vCPUs (Intel Xeon), summing to 3.0 min.", "UppASD, classical Heisenberg Monte Carlo temperature scan with the model's ground state and spin waves (2 spins and 16 couplings per cell, supercells of some thousands of spins): 43 s on 16 vCPUs (AMD EPYC).", "Together these used 35 vCPU-minutes."]}}